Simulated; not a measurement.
{"formula": "BiI3", "space_group": "P-31m", "property": "point defect", "of": {"defect": "Mg on Bi's site"}, "method": {"name": "r²SCAN+rVV10 supercell at one k-point, searched from several starting structures in PBEsol, corrected for its size, and set against HSE06's band edges", "program": "VASP 6.6.1, with our DFT code for the band edges and the permittivity, and pydefect 0.10.1 for the correction", "known_error": "Twenty-four acceptors' levels were 0.26 eV from measured ones on average, and mostly too deep, and localised holes were up to 0.8 eV too deep; formation energies were 0.5 eV off for Schottky and Frenkel pairs, nearly all in halides, and a like calculation of neutral oxygen vacancies was 0.8 eV off."}, "notes": ["Charges from +1 to −1 were calculated, in a supercell of 48 atoms whose images lie 13.0 Å apart. There, at one mean-value k-point, away from Γ, VASP relaxed twelve defect structures with PBEsol, and then, with r²SCAN+rVV10, the best at each charge that the defect held. A relaxation stops, often at its first step in the second functional, once it is predicted to gain under 4 meV more in the first or 8 meV in the second, and that gain is counted. One that runs out of steps may have up to 50 meV left. The size correction (after Kumagai and Oba) uses a static permittivity of 6.0 to 17.3 by axis.", "Only the nearest neighbours are listed, so longer bonds may be left out. In such a compound of Bi, HSE06's gap may be too wide as well as too narrow, and the levels' depths err with it. The edges' error also passes into the formation energies of charged states, and of those with a shallow or localised carrier.", "The remaining notes are on the crystal's structure and ground state.", "Without spin–orbit coupling, the gap in r²SCAN+rVV10 of a compound of Pb, Bi or Po can be far wider than the real one, as it is in PbTe and Bi₂Te₃.", "With spin–orbit coupling a gap in r²SCAN+rVV10 is usually too narrow, so it needn't be nearer the real one than the gap without."], "caution": "Some of these results are doubtful; see the notes after them.", "structure": {"cell": {"a": 7.532, "c": 7.001}, "sites": [["Bi", "2c", "1/3", "2/3", 0], ["I", "6k", 0.3336, 0, 0.2572]], "relaxed_in": "r²SCAN+rVV10", "starting_structure": "a calculated one from the Materials Project"}, "values": {"host_band_gap_eV": 2.88, "stable_charges": [0, -1], "further_charges_may_be_stable": true, "transition_levels": [{"charges": "0/-1", "above_valence_band_eV": 0.82, "below_conduction_band_eV": 2.06, "kind": "hole localised at the defect"}], "formation_energy_with_fermi_level_at_valence_band_top_eV": {"+1": 1.45, "0": 1.19, "-1": 2.01}, "formation_energy_with_fermi_level_in_mid_gap_eV": 0.57, "growth_for_these_energies": {"chemical_potentials_from_elements_at_0_K_eV": {"Mg": -2.31, "Bi": 0.0}, "in_equilibrium_with": ["elemental Bi", "solid MgI₂ from the Materials Project"]}, "unpaired_electrons": {"0": 1, "-1": 0}, "capture_of_a_carrier": {"charge_before": 0, "captures": "electron", "zero_phonon_line_eV": 2.06, "relaxation_energy_eV": 0.87, "mean_phonon_energy_meV": 14, "huang_rhys_factor": 61.2, "classical_barrier_to_nonradiative_capture_eV": 0.41, "emission_peak_if_radiative_eV": 1.2, "emission_width_at_300_K_eV": 0.5}}, "ground_state": {"method": "r²SCAN+rVV10", "program": "our DFT code", "energy_above_hull_meV_per_atom": 0, "magnetic_order": "none"}, "notes_on_the_results": {"notes": ["Aligned by the mean electrostatic potential, HSE06's valence-band top lies 0.23 eV below r²SCAN+rVV10's, and its conduction-band bottom 0.10 eV above r²SCAN+rVV10's, whose gap is 2.55 eV with the supercell's settings. These values leave out spin–orbit coupling, which narrows the ground state's gap by 1.29 eV. Unless it is said below, a deep level stays put while those edges move, so its depth changes by that edge's shift.", "At the level (0/−1) the hole is localised on a pair of I that were 4.16 Å apart. Its energy is taken from the orbital that it empties, in the distorted cell with that orbital filled, since r²SCAN would spread it out, and moves with the valence-band top from r²SCAN to HSE06. It isn't known whether the defect can turn positive, since no starting structure put a second hole into the first one's distortion.", "At a charge of −1, it has 6 I at 2.93 Å, where Bi had 6 I at 3.09 Å. At a charge of 0 the defect has the localised hole. It is shared by two I, which close from 4.16 to 3.39 Å and hold 46% of its orbital each.", "At a charge of +1 it or the atoms near it can rearrange, but the best such structure that was found misses being stable by 0.26 eV where it comes nearest: it has 5 I at 2.75 to 2.93 Å, where Bi had 6 I at 3.09 Å (of which 1 I is now 3.89 Å away), and lies 0.7 Å off the site, and one I atom has moved 1.6 Å off its site, and two I have formed a bond of 2.98 Å.", "By these energies the crystal can't form from I₂ at 1000 K and 1 bar (−1.06 eV for I), so the growth that needs the least of that gas is taken, whether or not it is the best.", "At a charge of 0 the defect can capture an electron from the conduction-band bottom, which frees 2.06 eV. The atoms then move, by 9.8 amu^½ Å in mass-weighted distance, and give 0.87 eV to phonons, so the emission peaks at 1.20 eV. Of that relaxation, 0.15 eV is the correction for the cell's size, mostly for the ions' polarisation beyond it. The motion and its forces are only those within the cell. By the forces that set off that motion, the phonons' mean energy is 14 meV, and so the Huang–Rhys factor is 61. That makes the band 0.26 eV wide at half its height in the cold, and 0.50 eV at 300 K. The two states' parabolas cross 0.41 eV up, which is the classical barrier to capture without light. Any error in HSE06's gap passes into these energies. Stiff modes rule the phonons' mean energy, so the Huang–Rhys factor is a lower bound. The electron is taken from its band's edge, though by this method it first traps itself in this crystal, by 0.20 eV, which would lower the zero-phonon line by as much. In our tests in GaN, this method's emission peaks were 0.15 to 0.9 eV too low.", "By this method a hole also traps itself in the perfect crystal, by 0.34 eV, so no more than the rest of its depth binds it to the defect.", "With the Fermi level less than 0.87 eV below the conduction-band bottom its energy is below zero, so it would form until it had pushed the Fermi level back."]}, "run_times": {"this_property": ["Our DFT code, r²SCAN single point, 2 runs (8 atoms): 8 s (36 k-points) and 12 s (150 k-points) on 4 vCPUs (AMD EPYC).", "Our DFT code, r²SCAN single point with band energies, 3 runs (8 atoms, 36 k-points): from 8 s (bands at 3 k-points) to 15 s (bands at 38 k-points) on 4 vCPUs (AMD EPYC), summing to 34 s.", "Our DFT code, HSE06 single point (8 atoms, 36 k-points): 43 s on 16 vCPUs (AMD EPYC).", "Our DFT code, r²SCAN single point with band energies (8 atoms, 4×4×4 k-mesh, bands at 4 k-points): 11 s on 4 vCPUs (AMD EPYC).", "Our DFT code, r²SCAN DFPT Γ-point phonons, permittivity and Born charges with their ground state (8 atoms, 4×4×4 k-mesh, further k-points of its own for the field's response): 37 s on 16 vCPUs (AMD EPYC).", "pydefect, finite-size charge corrections, 18 runs: 2 to 3 s each on 4 vCPUs, summing to 45 s.", "Its runs, timed or not, include those on the perfect crystal, and any on an element, but not those behind its hull of competing phases."]}}